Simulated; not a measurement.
{"formula": "C4H14O8P2Zn", "space_group": "C2/c", "property": "orbital make-up of the electronic states", "method": {"name": "r²SCAN+rVV10, with Löwdin's projections of the states", "program": "our DFT code", "known_error": "In our tests on 61 crystals, our DFT code and VASP agreed within 0.05 eV on a centre and 1 point on a share nine times in ten, but another choice of orbitals often changes a share by 10 to 60% of itself, and typically moves a centre by 0.1 eV, or by 0.3 for an early metal's d and 0.7 for a metal's p."}, "notes": ["Our DFT code projects the states on free atoms' orbitals, made orthogonal by Löwdin's method, and our own script averages over energy, so counts and shares are approximate.", "A shell's centre is the mean energy of the middle 80% of its filled states, over all its element's atoms, and its marks are the means around their 10% and 90% points. Its count includes its share of the bonds, so a formally empty shell has one too.", "What a shell has below the lowest energy that is counted, as in the 2s bands of N, O and F, is left out, so its count can be short.", "In our tests against measurement (in arXiv:1505.05245 and arXiv:2007.11150), r²SCAN put the d states of Zn and Cd 1.6 to 3.2 eV too high.", "Energies are from the valence-band top, and states are counted down to −12 eV, or −17 for Zn 3d. A shell may have gaps between its marks, so its centre is a mean and needn't be a level. Weight in a distant band can pull a mark far out, and the centre too.", "The shares of the highest filled and the lowest empty state are means over any states that are degenerate with them. Those within 0.3 eV can differ, since a flatter band nearby can outweigh that state.", "The remaining notes are on the crystal's structure and ground state.", "The gap in r²SCAN+rVV10 is typically 20 to 30% too narrow, by our tests."], "caution": "Some of these results are doubtful; see the notes after them.", "structure": {"cell": {"a": 18.285, "b": 7.991, "c": 8.273, "beta": 116.03}, "sites": [["Zn", "4e", 0, 0.0588, 0.25], ["H", "8f", 0.0506, 0.3085, 0.0421], ["H", "8f", 0.1005, 0.3772, 0.9416], ["H", "8f", 0.1056, 0.4726, 0.6574], ["H", "8f", 0.1596, 0.2659, 0.3744], ["H", "8f", 0.1936, 0.0212, 0.5882], ["H", "8f", 0.2149, 0.3995, 0.5565], ["H", "8f", 0.2467, 0.1581, 0.7706], ["C", "8f", 0.1968, 0.1504, 0.6348], ["C", "8f", 0.2111, 0.2708, 0.5079], ["P", "8f", 0.1043, 0.1914, 0.6513], ["O", "8f", 0.0326, 0.198, 0.4634], ["O", "8f", 0.0945, 0.0671, 0.7785], ["O", "8f", 0.099, 0.3729, 0.0582], ["O", "8f", 0.112, 0.3695, 0.7392]], "relaxed_in": "r²SCAN+rVV10", "starting_structure": "a measured one from the Crystallography Open Database"}, "values": {"filled_shells": {"Zn 3d": {"electrons_per_atom": 9.9, "centre_eV": -3.51, "lower_mark_eV": -5.3, "upper_mark_eV": -1.3}, "H 1s": {"electrons_per_atom": 0.6, "centre_eV": -4.6, "lower_mark_eV": -8.6, "upper_mark_eV": -1.2}, "C 2p": {"electrons_per_atom": 3.3, "centre_eV": -3.24, "lower_mark_eV": -6.9, "upper_mark_eV": -0.8}, "P 3p": {"electrons_per_atom": 1.3, "centre_eV": -4.95, "lower_mark_eV": -8.4, "upper_mark_eV": -2.0}, "O 2p": {"electrons_per_atom": 5.1, "centre_eV": -2.88, "lower_mark_eV": -7.1, "upper_mark_eV": -0.6}}, "shares_within_0.3_eV_of_the_valence_band_top_percent": {"O 2p": 66, "C 2p": 19, "Zn 3d": 9, "H 1s": 1, "P 3p": 1, "the rest": 4}, "shares_within_0.3_eV_of_the_conduction_band_bottom_percent": {"H 1s": 25, "O 2p": 6, "C 2p": 4, "P 3p": 3, "the rest": 63}, "shares_of_the_highest_filled_state_percent": {"O 2p": 53, "C 2p": 32, "Zn 3d": 8, "H 1s": 1, "P 3p": 1, "the rest": 5}, "shares_of_the_lowest_empty_state_percent": {"H 1s": 27, "C 2p": 5, "O 2p": 5, "P 3p": 2, "the rest": 61}}, "ground_state": {"method": "r²SCAN+rVV10", "program": "our DFT code", "energy_above_hull_meV_per_atom": 42, "magnetic_order": "none"}, "notes_on_the_results": {"notes": ["The rest of the states lies in shells that aren't named, such as most elements' outer s, or in no orbital, as between the atoms. At the conduction-band bottom it is so large that the named shells are a poor description. Most metals' empty p shells aren't projected on, so their neighbours' counts and shares take in part of that weight.", "The remaining notes are on the crystal's structure and ground state.", "Its volume ends 6% smaller than in the measured structure from which it began."]}, "run_times": {"this_property": ["Our DFT code, r²SCAN+rVV10 single point with density of states (58 atoms, 4×4×4 k-mesh, 8×8×8 k-mesh for the density of states): 1.9 min on 16 vCPUs (AMD EPYC)."]}}